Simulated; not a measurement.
{"formula": "Ba2RuO3", "space_group": "Immm", "property": "magnetic ground state among collinear orders", "method": {"name": "r²SCAN", "program": "dft", "known_error": "On insulators without a U in our tests, it told rightly whether a magnet has a net moment or is an antiferromagnet in 124 of 135, missed measured ordered moments by 0.4 μB on average, and gave an order to 9 of 22 that really have none. Its competing phases and elements may have used one too. Put on one zero, their energies agreed within 0.13 meV per atom in nine of ten, but about one magnetic run in fifty ended in another state."}, "notes": ["The moments are spins alone, and a site's is that within a sphere whose radius is about 0.4 of its atom's shortest bond. That holds only a third to three quarters of a 4d or 5d ion's spin.", "A label such as O2 counts that element's sites, in the structure's order."], "caution": "Some of these results are doubtful; see the notes after them.", "structure": {"cell": {"a": 3.923, "b": 4.001, "c": 13.444}, "sites": [["Ba", "4i", 0, 0, 0.3534], ["Ru", "2a", 0, 0, 0], ["O", "2b", 0, 0.5, 0.5], ["O", "4i", 0, 0, 0.1542]], "relaxed_in": "r²SCAN", "starting_structure": "a calculated one from the Open Quantum Materials Database"}, "values": {"magnetic_order": "antiferromagnetic", "kind_of_order_is_decided_in_this_method": true, "net_moment_μB_per_formula_unit": 0.0, "site_moments_μB": {"Ru": [1.01, -1.01], "O2": [0.05, -0.05]}, "list_of_orders": [{"order": "the ground state's order (spins opposed in all of the Ru–Ru pairs at 3.92 Å, none at 4.00 Å and half at 7.28 Å)", "energy_meV_per_magnetic_atom": -108}, {"order": "spins opposed in all of the Ru–Ru pairs at 3.92 Å, all at 4.00 Å and half at 7.28 Å", "energy_meV_per_magnetic_atom": -101}, {"order": "parallel spins", "energy_meV_per_magnetic_atom": 0}, {"order": "spins opposed in none of the Ru–Ru pairs at 3.92 Å, none at 4.00 Å and all at 7.28 Å", "energy_meV_per_magnetic_atom": 3.2}]}, "ground_state": {"method": "r²SCAN", "program": "dft", "energy_above_hull_meV_per_atom": 87}, "notes_on_the_results": {"notes": ["By their coarse meshes of k-points, the list's energies can be several meV off.", "Spins are opposed in all of the Ru–Ru pairs at 3.92 Å and in none at 4.00 Å. The spins form alternating (101) layers, 3.8 Å apart. The pairs that O bridges at over 140° are Ru–O–Ru at 3.92 Å (180°), all opposed.", "This is the lowest state found from 12 collinear starts. The list's distances and energies, per Ru, are from rougher runs with fewer k-points, on one structure close to the final one. With the two compared states relaxed and with the full k-points, this state lies 26 meV per Ru below parallel spins. The list leaves out further states, from +17.9 up.", "In its magnetic order, a distortion strains the crystal by up to 1.4% and shifts atoms by up to 0.05 Å, which is averaged out in the structure that is given.", "Without a U, the gap in r²SCAN of a compound with moments on an open d shell can be several times too narrow.", "The ground state leaves out spin–orbit coupling, which is strong on Ru, and can change or remove the moments, and with them the order and any gap."]}}